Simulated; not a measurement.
{"formula": "DyCoGe", "space_group": "Pnma", "property": "Bader charges", "method": {"name": "r²SCAN, with Bader's analysis of the density", "program": "our DFT code", "known_error": "In our tests on ten compounds of lanthanides with 4f in the core, our DFT code's charge on the lanthanide was 0.03 to 0.08 e higher than VASP's, and no other element's differed by more."}, "notes": ["A Bader charge is not an oxidation state: in a salt it's usually smaller, and in an alloy it also counts how the atoms share the space.", "Our own script averages the atoms' charges, and gives any maximum of the density on a bond between two like atoms of a non-metal or metalloid to those atoms.", "Electrons between the atoms, as in an electride, count as an atom's unless the density has a maximum there.", "The remaining notes are on the crystal's structure and ground state.", "A real form can lie above another if it is made at high pressure or temperature. DFT can also misrank two forms, as r²SCAN puts rutile above anatase, and hcp Co above bcc.", "Dy is calculated as trivalent, with its 4f electrons held in the core, so their moment and levels are left out. Its PAW file is pslibrary's, regenerated with an added f projector that was set by agreement with VASP.", "r²SCAN puts the magnetic metals Cr, Fe and Co too low in energy beside many of their compounds, so one that has been made can seem unstable, most of all where that element is among its competing phases.", "A non-collinear magnetic order, of which none was calculated, may be lower.", "r²SCAN can give a metal moments that are too large, or that the real one lacks, and can choose the wrong order."], "caution": "The crystal's structure or ground state is in some doubt; see the notes after the results.", "values": {"mean_charges_e": {"Dy": 1.48, "Co": -0.47, "Ge": -1.02}, "mean_basin_volumes_Å3": {"Dy": 16.3, "Co": 15.6, "Ge": 21.0}}, "structure": {"cell": {"a": 6.965, "b": 4.243, "c": 7.167}, "sites": [["Dy", "4c", 0.0151, 0.25, 0.2013], ["Co", "4c", 0.3458, 0.25, 0.9374], ["Ge", "4c", 0.204, 0.25, 0.6014]], "relaxed_in": "r²SCAN", "starting_structure": "a calculated one from the Materials Project"}, "ground_state": {"method": "r²SCAN", "program": "our DFT code", "energy_above_hull_meV_per_atom": 17, "magnetic_order_without_4f_moments": "antiferromagnetic"}, "notes_on_the_results": {"notes": ["The remaining notes are on the crystal's structure and ground state.", "The crystal lies 17 meV per atom above another structure of this formula, one built by analogy with a form of CeCoGe, in space group P4/nmm.", "In its magnetic order, a distortion strains the crystal by up to 0.4% and shifts atoms by up to 0.02 Å, which is averaged out in the structure that is given."]}, "run_times": {"this_property": ["Our DFT code, r²SCAN single point with Bader charges (24 atoms, 200 k-points, spin-polarised): 1.9 min on 16 vCPUs (AMD EPYC)."]}}